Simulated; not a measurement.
{"material": "amorphous Hf₅₈Y₃₃Si₉ oxynitride with 22% N", "nominal_atomic_percent": {"Hf": 21.86, "N": 13.71, "O": 48.6, "Si": 3.39, "Y": 12.44}, "how_its_cells_were_made": "The learned potential PET-MAD-S 1.6 cooled 6 melts of about 100 atoms (starting temperature 4300 to 4500 K) at 95 to 99 K/ps, with its pressure corrected to DFT's, to 45% of their starting temperature, and then to 300 K in a few ps. VASP, in r²SCAN+rVV10 without spin, then relaxed each glass's atoms and volume at 0 K. Springs kept the hot anions from pairing. So fast a quench leaves more disorder than a real glass has, and the composition may really crystallise or unmix.", "cell": "Number 3 of 6. One cell's values scatter about the glass's.", "atoms_in_the_cell": {"Hf": 22, "N": 14, "O": 47, "Si": 3, "Y": 12}, "structure": {"method": "A learned potential's quench, last relaxed in r²SCAN+rVV10 by our DFT code.", "cubic_cell_side_angstrom": 10.805, "positions_angstrom": {"Hf": [[8.51, 3.27, 5.58], [10.25, 5.76, 8.17], [2.97, 2.78, 1.56], [8.05, 0.26, 4.43], [3.24, 10.61, 4.26], [6.99, 2.87, 2.28], [8.76, 7.88, 5.49], [3.01, 0.79, 9.35], [1.19, 10.74, 1.01], [10.58, 9.4, 9.1], [1.61, 5.83, 1.12], [8.3, 10.42, 0.91], [8.03, 0.32, 8.27], [6.14, 9.37, 6.35], [10.55, 10.49, 6.1], [4.92, 3.4, 9.78], [0.41, 2.09, 3.9], [3.42, 7.86, 2.75], [6.82, 8.16, 2.77], [5.47, 5.91, 1.09], [2.74, 8.4, 10.33], [10.7, 2.43, 7.56]], "N": [[3.79, 1.65, 5.39], [1.86, 8.73, 1.46], [6.57, 9.29, 0.94], [7.44, 0.84, 2.46], [7.01, 9.27, 4.49], [9.69, 1.49, 5.26], [2.31, 3.22, 3.5], [1.77, 1.7, 10.77], [5.18, 6.74, 3.01], [10.79, 3.6, 9.21], [1.82, 1.29, 7.73], [1.43, 0.55, 5.07], [8.38, 9.86, 6.61], [1.63, 9.98, 9.7]], "O": [[4.38, 1.88, 0.26], [4.09, 7.43, 0.77], [2.72, 3.8, 9.48], [10.25, 3.91, 4.1], [4.8, 2.48, 2.87], [9.87, 9.46, 4.5], [7.5, 3.89, 3.85], [6.23, 7.48, 6.81], [1.34, 3.08, 6.01], [4.58, 9.52, 3.05], [0.52, 8.95, 7.14], [8.84, 8.64, 2.09], [4.59, 4.04, 5.04], [8.7, 5.41, 9.53], [7.44, 6.34, 1.64], [6.27, 6.67, 10.07], [3.67, 4.7, 1.06], [10.34, 6.77, 4.51], [6.13, 10.41, 8.11], [3.39, 6.42, 5.83], [4.83, 4.71, 8.09], [2.88, 0.63, 2.29], [6.72, 3.47, 8.99], [4.16, 10.05, 10.36], [7.68, 6.73, 4.27], [9.9, 4.23, 6.74], [2.22, 8.82, 4.26], [1.16, 3.91, 0.88], [4.55, 1.89, 8.49], [8.67, 3.55, 1.48], [1.15, 6.07, 7.13], [8.34, 9.31, 9.57], [8.02, 1.06, 10.28], [10.48, 6.39, 1.46], [10.16, 0.39, 8.13], [1.99, 6.36, 3.04], [6.98, 4.43, 6.33], [8.56, 2.24, 7.66], [10.43, 7.43, 9.39], [3.66, 7.9, 8.5], [1.97, 6.48, 10.11], [4.18, 9.7, 5.89], [0.02, 0.88, 2.39], [6.97, 1.6, 5.46], [6.13, 3.94, 0.72], [8.86, 6.72, 7.12], [10.24, 10.02, 0.31]], "Si": [[2.24, 1.66, 6.16], [3.84, 2.9, 4.19], [1.33, 3.23, 10.15]], "Y": [[9.02, 5.35, 2.94], [5.07, 0.13, 1.47], [6.94, 5.65, 8.16], [8.71, 7.24, 0.06], [0.14, 8.22, 2.96], [5.86, 8.8, 9.68], [5.51, 2.77, 6.73], [8.55, 3.27, 10.12], [3.0, 5.74, 8.23], [5.56, 5.95, 5.11], [1.24, 5.22, 5.0], [2.57, 8.28, 6.49]]}}, "density": {"method": "The volume that VASP's r²SCAN+rVV10 gave after the learned potential's quench.", "known_error": "It was 4% from the measured density (root mean square) in 45 oxide glasses and dense films.", "g_per_cm3": 7.93}, "thermal_conductivity": {"method": "Calculated by the harmonic theory of Allen and Feldman, in r²SCAN+rVV10 without spin, by our plane-wave PAW DFT code. That relaxed the cell's atoms again at its volume, to 0.003 eV/Å, and found its force constants by perturbation theory, at 500 eV and Γ. They were interpolated to 4×4×4 wavevectors, with the long-ranged forces of the Born charges. A mode's diffusivity sums its couplings to the others by the heat flux, and we gave that sum's delta function a Gaussian's standard deviation of 1.1 meV, which is four spacings of the lower half of the modes. The modes have Bose–Einstein statistics, and the structure is frozen at every temperature. Anharmonicity, the long free paths of sound waves, any electrons' heat and a film's interfaces are left out.", "known_error": "It usually reads low, and it failed its check on films. For about 55 bulk oxide glasses at room temperature, it gave a median 0.8 of the measured value, and 0.65 to 1.1 for eight in ten. About a quarter of those were measured as diffusivities, which we multiplied by our own heat capacities. For 19 oxide and nitride films the median was 0.8 too, but that range was 0.5 to 1.6, and it predicted the changes between one laboratory's films no better than assuming none. In–Zn and In–Ga–Zn oxides read 0.45 to 0.75, and no oxide of Hf or Zr could be checked. Other temperatures are nearly unchecked, and the cold values can be much lower still, as Si₃N₄'s was at 100 K.", "at_300_k_w_per_m_k": 0.841, "along_x_y_and_z_at_300_k_w_per_m_k": [0.835, 0.832, 0.855], "by_temperature_w_per_m_k": {"100 K": 0.424, "150 K": 0.581, "200 K": 0.698, "250 K": 0.781, "300 K": 0.841, "400 K": 0.914, "500 K": 0.955, "600 K": 0.979}}, "dielectric_response": {"method": "Perturbation theory in r²SCAN+rVV10 by our DFT code, on a shifted 2×2×2 mesh, with the ions' part from the harmonic modes at Γ. One soft mode can dominate that part in a cell.", "known_error": "These weren't themselves checked against measurements. In 356 oxide cells both constants were a median 2% above those of a method in VASP, whose static constant erred by about 25% against measured oxides. That one was 1.6 to 1.8 times too high for five of nine films with much La or Zr, and only 0.4 to 0.6 of the four highest measured constants, those of Nb₂O₅, SrTa₂O₆, LaLuO₃ and a bismuth borate.", "electronic_dielectric_constant": 4.74, "static_dielectric_constant": 23.8, "mean_born_charges_e": {"Hf": 4.73, "N": -3.01, "O": -2.53, "Si": 3.14, "Y": 3.96}}, "run_times": ["r²SCAN+rVV10 relaxation, perturbation theory with a field and Allen–Feldman sums in our DFT code (98 atoms): 781 s on 16 vCPUs (AMD EPYC)."]}